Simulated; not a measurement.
{"formula": "Sr2HCl2F", "space_group": "P-4m2", "property": "effective masses", "method": {"name": "r²SCAN without spin–orbit coupling or phonons, as the bare bands' conductivity masses, averaged over each edge's carriers at 300 K", "program": "The DFT code and BoltzTraP2 26.3.1", "known_error": "We have no test on bands as narrow as its holes', whose masses depend strongly on the functional, and whose real carriers often hop as small polarons, while in our tests the electrons' masses of 12 semiconductors were 8% off HSE06's."}, "notes": ["A carrier's mass is the harmonic mean over directions.", "The distance to the next band is the least at one k-point, among the states within 0.1 eV of the edge.", "The remaining notes are on the crystal's structure and ground state.", "The gap of a halide in r²SCAN is typically 25 to 35% too narrow, by our tests."], "structure": {"cell": {"a": 4.119, "c": 6.955}, "sites": [["Sr", "2g", 0, 0.5, 0.2002], ["H", "1a", 0, 0, 0], ["Cl", "2g", 0, 0.5, 0.6472], ["F", "1b", 0.5, 0.5, 0]], "relaxed_in": "r²SCAN", "starting_structure": "a calculated one from the Open Quantum Materials Database"}, "values": {"electron_mass_mₑ": 0.55, "electron_masses_by_direction_mₑ": {"in the ab plane": 0.48, "along c": 0.79}, "electron_density_of_states_mass_mₑ": 0.55, "effective_density_of_conduction_states_at_300_K_per_cm3": 1e+19, "conduction_bottom_at": "Z", "distance_to_the_next_conduction_band_eV": 1.03, "hole_mass_mₑ": 4.1, "hole_masses_by_direction_mₑ": {"in the ab plane": 4.8, "along c": 3.1}, "hole_density_of_states_mass_mₑ": 9.7, "effective_density_of_valence_states_at_300_K_per_cm3": 7.6e+20, "valence_top_at": "X", "distance_to_the_next_valence_band_eV": 1.29}, "ground_state": {"method": "r²SCAN", "program": "dft", "energy_above_hull_meV_per_atom": 3, "magnetic_order": "none"}, "notes_on_the_results": {"notes": ["The valence band comes within 0.02 eV of its top at Z too."]}, "run_times": {"this_property": ["r²SCAN single point with band energies, 6 runs (6 atoms, 72 k-points): from 5 s (bands at 19 k-points) to 25 s (bands at 164 k-points) on 4 vCPUs, summing to 1.7 min.", "BoltzTraP2, band interpolation and Boltzmann transport (6 atoms, 2 bands, 415 irreducible k-points): 13 s on 4 vCPUs (AMD EPYC).", "Together these used 7.7 vCPU-minutes."]}}